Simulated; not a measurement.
{"material": "amorphous SnO₂ on 4H-SiC", "family": "amorphous insulators on GaN and silicon carbide", "design": {"channel": "4H-SiC", "host": "Sn", "guest": null, "share": 0.4, "nitrogen": 0}, "what": "one cell of amorphous SnO₂", "formula": "Sn37O74", "method": "Quenched from the melt with the learned potential PET-MAD, which also gave the vibrations, and relaxed with its cell in r²SCAN (our DFT code). The gap with vibrations is from one snapshot, so its difference from the gap at rest is noisy. A gap is at Γ. It passes over one filled level for every 20 anions, and up to as many empty ones that are spread over fewer than ten atoms. The optical permittivity is from r²SCAN in VASP.", "check_against_measurements": {"summary": "Barriers for holes were compared with 18 photoemission values from three groups, mostly of simple oxides on GaN. A change of insulator within one group's values was 0.63 eV off, against 1.03 eV for predicting no change, but among the metal oxides alone it was hardly better than predicting no change. Barriers for electrons failed the same check (1.6 eV off, no better than no change), and oxynitrides, the interface's own dipole and the other properties are unchecked.", "properties": {"barrier for holes": {"bar": "missed, with an error in a change of 0.63 eV, where 0.5 was allowed and predicting no change gives 1.03", "least_change_taken_as_resolved": "0.65 eV"}}, "failed": {"barrier for electrons": "an error in a change of 1.63 eV, against a bar of 0.50 and 1.60 for predicting no change"}}, "known_limit": "Against 12 measured cases on GaN and SiC, ten of this method's conduction edges were within about 0.8 eV, as often high as low. MgO's was about 3 eV too low, and that of an oxide of Al and Ti 1.5 eV too high. So a change in the barrier for electrons between insulators was no better than predicting none.", "caveats": ["By our own rule, a cell is partly crystallised if its cations' strongest Bragg peak is over half a perfect crystal's. Glassy ones have 0.15 to 0.4 of it, and some lie between.", "The hybrid's gaps of these glasses can miss those of real films by about 2 eV either way. Silica's is 9.9 eV against a measured 8.9 (Afanas'ev and Stesmans, 2000), and MgO's barriers on GaN are 2.3 eV for holes and 0.1 for electrons, against a measured 1.2 and 2.8 (Supardan and colleagues, 2019)."], "quench_ps": 14.1, "partly_crystallised": false, "density_g_cm3": 5.982, "optical_permittivity_zz": 4.046, "gap_ev": {"r2scan": 1.408, "hse06": 2.428, "dielectric_dependent_pbe0": 3.129, "dielectric_dependent_pbe0_with_vibrations": 2.994}, "cations": {"Sn": {"anions_around": 5.568, "median_bond_angstrom": 2.065}}, "largest_force_left_ev_angstrom": 0.044, "structure_from_learned_potential": {"lattice_angstrom": [[11.661, 0.0, 0.0], [0.0, 11.661, 0.0], [0.0, 0.0, 11.661]], "sites_fractional": [["O", 0.4525, 0.6399, 0.2366], ["O", 0.1573, 0.411, 0.7223], ["O", 0.2669, 0.7323, 0.304], ["O", 0.473, 0.5523, 0.465], ["Sn", 0.9685, 0.907, 0.1347], ["Sn", 0.4172, 0.7065, 0.3936], ["Sn", 0.3069, 0.6147, 0.6631], ["Sn", 0.1283, 0.3842, 0.5402], ["O", 0.6364, 0.5376, 0.6294], ["O", 0.6847, 0.2783, 0.7532], ["O", 0.3363, 0.7493, 0.5452], ["Sn", 0.429, 0.1794, 0.9753], ["O", 0.5895, 0.5184, 0.8504], ["O", 0.7817, 0.8291, 0.5496], ["O", 0.8012, 0.1366, 0.9438], ["Sn", 0.0927, 0.0709, 0.446], ["Sn", 0.5336, 0.9668, 0.7406], ["O", 0.814, 0.5843, 0.4549], ["O", 0.5979, 0.7221, 0.4108], ["Sn", 0.7531, 0.4189, 0.1973], ["O", 0.8831, 0.6287, 0.9985], ["Sn", 0.015, 0.5398, 0.0799], ["O", 0.8614, 0.0717, 0.6833], ["Sn", 0.9521, 0.6274, 0.5369], ["O", 0.0144, 0.0663, 0.8496], ["O", 0.5023, 0.1396, 0.3613], ["Sn", 0.6087, 0.1738, 0.493], ["O", 0.6747, 0.8005, 0.0436], ["O", 0.7327, 0.6877, 0.8419], ["O", 0.5741, 0.8181, 0.649], ["O", 0.2311, 0.8818, 0.8181], ["O", 0.6876, 0.9411, 0.84], ["O", 0.7618, 0.1938, 0.4382], ["Sn", 0.291, 0.6512, 0.1452], ["O", 0.9452, 0.783, 0.2485], ["O", 0.3541, 0.0306, 0.2369], ["O", 0.5285, 0.079, 0.8806], ["O", 0.6721, 0.9785, 0.35], ["O", 0.3072, 0.4897, 0.1097], ["Sn", 0.5635, 0.3913, 0.7316], ["Sn", 0.2852, 0.3043, 0.7634], ["Sn", 0.839, 0.1001, 0.3186], ["O", 0.9587, 0.2918, 0.7884], ["O", 0.8306, 0.4573, 0.8344], ["O", 0.0109, 0.1547, 0.3164], ["O", 0.0665, 0.6146, 0.4106], ["O", 0.748, 0.3788, 0.0239], ["O", 0.4076, 0.256, 0.1257], ["Sn", 0.2487, 0.3385, 0.0984], ["O", 0.3703, 0.3498, 0.3518], ["Sn", 0.5561, 0.7032, 0.1154], ["Sn", 0.1765, 0.0247, 0.8814], ["O", 0.6665, 0.5655, 0.11], ["O", 0.0062, 0.7881, 0.528], ["O", 0.1174, 0.6501, 0.1513], ["O", 0.2653, 0.1014, 0.4433], ["O", 0.652, 0.4387, 0.3301], ["Sn", 0.2446, 0.9552, 0.131], ["Sn", 0.3922, 0.4045, 0.5072], ["O", 0.609, 0.0314, 0.5875], ["Sn", 0.3192, 0.9348, 0.5209], ["Sn", 0.0126, 0.3181, 0.2597], ["Sn", 0.3345, 0.7636, 0.8888], ["O", 0.1982, 0.2217, 0.2138], ["O", 0.4806, 0.8637, 0.8794], ["O", 0.1733, 0.9041, 0.4432], ["Sn", 0.9003, 0.7355, 0.8606], ["O", 0.1944, 0.1549, 0.7624], ["O", 0.2513, 0.5182, 0.5302], ["O", 0.076, 0.373, 0.1093], ["Sn", 0.5925, 0.9423, 0.992], ["Sn", 0.3388, 0.1918, 0.3079], ["O", 0.9029, 0.873, 0.9733], ["O", 0.9108, 0.8668, 0.7561], ["Sn", 0.9169, 0.922, 0.5896], ["O", 0.4346, 0.6805, 0.76], ["O", 0.4892, 0.8627, 0.1534], ["O", 0.265, 0.8037, 0.0536], ["Sn", 0.0003, 0.4686, 0.7794], ["Sn", 0.6002, 0.6684, 0.7375], ["O", 0.8431, 0.2707, 0.2358], ["Sn", 0.0903, 0.7695, 0.3466], ["Sn", 0.526, 0.9946, 0.2563], ["Sn", 0.6353, 0.876, 0.4901], ["O", 0.4225, 0.6649, 0.0106], ["O", 0.8498, 0.0207, 0.1718], ["O", 0.2822, 0.2926, 0.5835], ["O", 0.0723, 0.0113, 0.6116], ["Sn", 0.0206, 0.1549, 0.7003], ["O", 0.3854, 0.9995, 0.6592], ["O", 0.4482, 0.2832, 0.8191], ["Sn", 0.8031, 0.2873, 0.8735], ["O", 0.1105, 0.3867, 0.374], ["O", 0.9293, 0.9986, 0.4322], ["O", 0.9119, 0.4824, 0.2073], ["O", 0.3122, 0.0476, 0.993], ["Sn", 0.7319, 0.5421, 0.9501], ["O", 0.2706, 0.2747, 0.9406], ["O", 0.0728, 0.5063, 0.926], ["O", 0.9607, 0.6357, 0.7327], ["O", 0.5399, 0.3146, 0.5624], ["Sn", 0.6515, 0.5581, 0.4527], ["O", 0.566, 0.0718, 0.1025], ["O", 0.1167, 0.918, 0.2401], ["Sn", 0.8507, 0.0034, 0.8507], ["O", 0.0515, 0.2258, 0.5469], ["O", 0.2254, 0.652, 0.8041], ["O", 0.9862, 0.4668, 0.5986], ["O", 0.4057, 0.458, 0.6836], ["O", 0.1019, 0.9894, 0.0394], ["O", 0.4582, 0.8935, 0.4147]]}, "structure_after_r2scan": {"lattice_angstrom": [[11.884, -0.107, -0.102], [-0.107, 11.732, -0.321], [-0.102, -0.321, 11.112]], "sites_fractional": [["O", 0.441, 0.6405, 0.2306], ["O", 0.1476, 0.4069, 0.7104], ["O", 0.2604, 0.7206, 0.313], ["O", 0.4649, 0.555, 0.4569], ["Sn", 0.9792, 0.9158, 0.144], ["Sn", 0.4186, 0.7107, 0.3983], ["Sn", 0.3036, 0.621, 0.6695], ["Sn", 0.1263, 0.3776, 0.5253], ["O", 0.6175, 0.5561, 0.641], ["O", 0.6685, 0.2803, 0.7174], ["O", 0.3368, 0.7531, 0.5541], ["Sn", 0.4213, 0.2004, 0.9581], ["O", 0.5902, 0.5246, 0.8673], ["O", 0.7868, 0.822, 0.5659], ["O", 0.8029, 0.1474, 0.9378], ["Sn", 0.0937, 0.0603, 0.4245], ["Sn", 0.5321, 0.9856, 0.7594], ["O", 0.8032, 0.5752, 0.4566], ["O", 0.5944, 0.7242, 0.4267], ["Sn", 0.751, 0.4216, 0.1928], ["O", 0.9041, 0.618, 0.9904], ["Sn", 0.0456, 0.5209, 0.0817], ["O", 0.8632, 0.0599, 0.6841], ["Sn", 0.947, 0.6129, 0.5325], ["O", 0.0155, 0.0808, 0.8591], ["O", 0.5137, 0.1359, 0.3924], ["Sn", 0.6212, 0.1919, 0.5371], ["O", 0.6144, 0.7483, 0.9581], ["O", 0.7623, 0.673, 0.8149], ["O", 0.5747, 0.8311, 0.6718], ["O", 0.2358, 0.8866, 0.7972], ["O", 0.6918, 0.9434, 0.8593], ["O", 0.7641, 0.1973, 0.4577], ["Sn", 0.2793, 0.6629, 0.1394], ["O", 0.9722, 0.791, 0.2537], ["O", 0.3821, 0.0217, 0.2321], ["O", 0.5443, 0.1084, 0.8934], ["O", 0.6846, 0.9707, 0.3727], ["O", 0.2312, 0.4964, 0.1394], ["Sn", 0.5525, 0.4109, 0.7277], ["Sn", 0.2787, 0.315, 0.7573], ["Sn", 0.8282, 0.096, 0.329], ["O", 0.9424, 0.2866, 0.7656], ["O", 0.8192, 0.4488, 0.8085], ["O", 0.9928, 0.1557, 0.3086], ["O", 0.0529, 0.5957, 0.3955], ["O", 0.7446, 0.382, 0.0097], ["O", 0.4193, 0.2693, 0.1234], ["Sn", 0.254, 0.3296, 0.1274], ["O", 0.3543, 0.3416, 0.3346], ["Sn", 0.5442, 0.6746, 0.0978], ["Sn", 0.1719, 0.0256, 0.8641], ["O", 0.6808, 0.5756, 0.1114], ["O", 0.0067, 0.7732, 0.5287], ["O", 0.1142, 0.6757, 0.1049], ["O", 0.2672, 0.0867, 0.4466], ["O", 0.6409, 0.4484, 0.3192], ["Sn", 0.2408, 0.9967, 0.1327], ["Sn", 0.3821, 0.4143, 0.4969], ["O", 0.6156, 0.0396, 0.6105], ["Sn", 0.3174, 0.9348, 0.5326], ["Sn", 0.9888, 0.3125, 0.2503], ["Sn", 0.3303, 0.7834, 0.8958], ["O", 0.2262, 0.1742, 0.2037], ["O", 0.4646, 0.9004, 0.9019], ["O", 0.1748, 0.8919, 0.4501], ["Sn", 0.9169, 0.7333, 0.8611], ["O", 0.1898, 0.1648, 0.7587], ["O", 0.2439, 0.5222, 0.5244], ["O", 0.0803, 0.3364, 0.1064], ["Sn", 0.6042, 0.9277, 0.0114], ["Sn", 0.3571, 0.1742, 0.3267], ["O", 0.8912, 0.8696, 0.9853], ["O", 0.9361, 0.8676, 0.7646], ["Sn", 0.9262, 0.914, 0.5884], ["O", 0.4324, 0.6952, 0.7702], ["O", 0.5605, 0.8392, 0.1644], ["O", 0.292, 0.8336, 0.0743], ["Sn", 0.9894, 0.4575, 0.7649], ["Sn", 0.599, 0.6909, 0.7736], ["O", 0.8216, 0.2728, 0.2378], ["Sn", 0.0959, 0.7542, 0.3651], ["Sn", 0.5411, 0.9844, 0.2782], ["Sn", 0.6438, 0.8773, 0.5142], ["O", 0.3946, 0.6525, 0.0044], ["O", 0.8439, 0.008, 0.1747], ["O", 0.2821, 0.2958, 0.5676], ["O", 0.0762, 0.0076, 0.6095], ["Sn", 0.0197, 0.1526, 0.6934], ["O", 0.3899, 0.017, 0.669], ["O", 0.4444, 0.2868, 0.796], ["Sn", 0.7911, 0.2832, 0.8502], ["O", 0.117, 0.368, 0.3509], ["O", 0.9295, 0.9939, 0.4297], ["O", 0.9187, 0.4701, 0.1938], ["O", 0.3004, 0.073, 0.98], ["Sn", 0.7496, 0.5464, 0.9428], ["O", 0.2814, 0.3065, 0.9428], ["O", 0.0676, 0.4658, 0.9185], ["O", 0.9746, 0.6262, 0.7255], ["O", 0.533, 0.3391, 0.5499], ["Sn", 0.6415, 0.5618, 0.4601], ["O", 0.6016, 0.056, 0.1335], ["O", 0.1177, 0.9728, 0.2543], ["Sn", 0.8576, 0.0021, 0.8605], ["O", 0.0585, 0.2152, 0.5344], ["O", 0.2211, 0.6616, 0.8146], ["O", 0.9776, 0.4496, 0.5768], ["O", 0.3914, 0.4689, 0.69], ["O", 0.1047, 0.9642, 0.0248], ["O", 0.4575, 0.8917, 0.4211]]}, "run_times": ["r²SCAN and HSE06 on the channel's crystal in our DFT code (8 atoms): 8 s on 16 vCPUs (Intel Xeon).", "melt, quench and vibrations of the glass with PET-MAD, 6 runs (111 atoms): 838 to 2,584 s each on 4 vCPUs (AMD EPYC, Intel Xeon).", "r²SCAN relaxation of the glass in our DFT code, 6 runs (111 atoms): 96 to 337 s each on 16 vCPUs (AMD EPYC).", "levels of the glass in our DFT code, once with HSE06 and twice with dielectric-dependent PBE0, 6 runs (111 atoms): 281 to 1,157 s each on 16 vCPUs (AMD EPYC, Intel Xeon).", "melt and quench of the insulator on the channel with PET-MAD, 10 runs (282 atoms): 877 to 2,039 s each on 16 vCPUs (AMD EPYC, Intel Xeon).", "r²SCAN relaxation of the stack in our DFT code, 10 runs (378 atoms): 220 to 1,164 s each on 16 vCPUs (AMD EPYC, Intel Xeon)."]}